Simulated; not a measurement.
{"formula": "CsVS2", "space_group": "C2/c", "property": "lattice thermal conductivity", "of": {"temperature_K": 300}, "method": {"name": "the phonons' Boltzmann equation with three-phonon, four-phonon and isotope scattering, and wave-like tunnelling between branches, on forces from r²SCAN+rVV10", "program": "The DFT code, phono3py 4.13 and FourPhonon 1.3, with our own scripts for the force constants", "known_error": "In our test of r²SCAN near 300 K on 44 crystals that are bonded in three dimensions, it lay typically 13% above single crystals' measured values and 50% above polycrystals', and one in ten was off by a factor of 2."}, "notes": ["The crystal is taken as perfectly ordered, and any mixing of its elements on one kind of site, as in a solid solution, would usually lower the conductivity, and greatly if their masses differ widely.", "The conductivity is a mean over directions, for the perfect lattice as it is at 0 K, whether or not that survives to this temperature.", "The force constants were fitted to the forces in 178 randomly displaced supercells, with Born charges found by perturbation theory with r²SCAN.", "The strongest bonds set the cubic forces' share, which says little of a loosely held atom.", "The carriers' medians are weighted by the heat that each mode carries, and that of the free path needn't be the product of the other two. These medians follow whichever modes still carry the heat, so more scattering can raise them.", "The carriers' speed along a direction is only its part that way, and the figures that name no direction are of the mean.", "Branches are counted from the lowest at each wavevector.", "The phonons' mesh has 1,170 wavevectors, and a listed mode's share of the heat is that of all its equivalent wavevectors together. The modes nearest Γ also stand for the longer waves that the mesh misses, so their shares, and those of the lowest frequencies, depend on the mesh. The four-phonon rates are sampled at random, so the lifetime and share of a mode that is scattered mostly that way can be far off.", "Tunnelling between branches is in the conductivity, and is left out of the shares of the heat and of the medians.", "Wavevectors q are in the reciprocal axes of the conventional cell. After ≡ comes the shortest equivalent one."], "caution": "Some of these results are doubtful; see the notes after them.", "structure": {"cell": {"a": 7.353, "b": 12.323, "c": 5.549, "beta": 111.68}, "sites": [["Cs", "4e", 0, 0.152, 0.25], ["V", "4e", 0, 0.5018, 0.25], ["S", "8f", 0.1839, 0.4009, 0.0939]], "relaxed_in": "r²SCAN+rVV10", "starting_structure": "a calculated one, made by putting other elements into a structure from the Materials Project or the Crystallography Open Database and relaxing it with the learned potential PET-OMat"}, "values": {"conductivity_W_per_m_K": 2.3, "conductivity_by_axis_W_per_m_K": {"a": 1.6, "b": 0.76, "c": 5.0}, "principal_conductivities_W_per_m_K": [0.76, 1.0, 5.0], "isotopically_pure_conductivity_W_per_m_K": 2.3, "conductivity_in_100_nm_grains_W_per_m_K": 1.9, "conductivity_by_axis_within_one_100_nm_grain_W_per_m_K": {"a": 1.2, "b": 0.58, "c": 4.5}, "frequency_below_which_heat_is_carried_in_100_nm_grains_cm-1": {"50%": 109, "90%": 321}, "percent_of_heat_by_the_lowest_three_branches_in_100_nm_grains": 38, "lattice_thermal_diffusivity_mm2_per_s": 1.8, "isochoric_heat_capacity_MJ_per_m3_K": 1.27, "heat_carriers": {"median_free_path_nm": 9.4, "median_speed_km_per_s": 2.1, "median_lifetime_ps": 3.6, "percent_of_heat_capacity_that_carries_half_the_heat": 5.2}, "heat_carriers_along_the_best_direction": {"median_speed_km_per_s": 2.2, "median_lifetime_ps": 2.7, "percent_of_heat_capacity_that_carries_half_the_heat": 4.8}, "heat_carriers_along_the_worst_direction": {"median_speed_km_per_s": 1.3, "median_lifetime_ps": 11, "percent_of_heat_capacity_that_carries_half_the_heat": 0.39}, "frequency_below_which_heat_is_carried_cm-1": {"50%": 87, "90%": 313}, "percent_of_heat_by_frequency_cm-1": {"0 to 50": 44, "50 to 100": 10, "100 to 150": 11, "150 to 200": 17, "200 to 250": 6, "250 to 300": 0, "300 to 350": 5, "350 to 400": 1, "over 400": 5}, "percent_of_heat_by_branch": {"1": 17, "2": 13, "3": 15, "4": 1, "5": 1, "6": 1, "7 to 24": 53}, "modes_that_carry_the_most_heat": [{"branch": 3, "at": "q = (1/9, 0, 0)", "equivalent_wavevectors": 2, "frequency_cm-1": 15, "speed_km_per_s": 2.8, "lifetime_ps": 99, "percent_of_heat": 1.9}, {"branch": 3, "at": "q = (0, 1/5, 1/13)", "equivalent_wavevectors": 4, "frequency_cm-1": 25, "speed_km_per_s": 4.4, "lifetime_ps": 18, "percent_of_heat": 1.6}, {"branch": 3, "at": "q = (0, 1/5, 0)", "equivalent_wavevectors": 2, "frequency_cm-1": 16, "speed_km_per_s": 2.9, "lifetime_ps": 44, "percent_of_heat": 1.0}, {"branch": 3, "at": "q = (0, 0, 1/13)", "equivalent_wavevectors": 2, "frequency_cm-1": 24, "speed_km_per_s": 4.7, "lifetime_ps": 20, "percent_of_heat": 1.0}, {"branch": 3, "at": "q = (1/9, 1/5, −1/13)", "equivalent_wavevectors": 4, "frequency_cm-1": 28, "speed_km_per_s": 4.0, "lifetime_ps": 13, "percent_of_heat": 0.9}, {"branch": 3, "at": "q = (1/9, 1/5, 0)", "equivalent_wavevectors": 4, "frequency_cm-1": 22, "speed_km_per_s": 2.8, "lifetime_ps": 22, "percent_of_heat": 0.8}, {"branch": 3, "at": "q = (1/9, 0, −1/13)", "equivalent_wavevectors": 2, "frequency_cm-1": 26, "speed_km_per_s": 4.5, "lifetime_ps": 15, "percent_of_heat": 0.8}, {"branch": 2, "at": "q = (0, 1/5, 1/13)", "equivalent_wavevectors": 4, "frequency_cm-1": 15, "speed_km_per_s": 2.5, "lifetime_ps": 28, "percent_of_heat": 0.8}], "heat_capacity_weighted_anharmonic_linewidth_percent_of_frequency": 2.4, "cubic_forces_at_classical_thermal_displacements_percent_of_harmonic": 19, "four_phonon_percent_of_heat_carrying_phonons_scattering": 15, "tunnelling_percent_of_conductivity": 4}, "ground_state": {"method": "r²SCAN+rVV10", "program": "dft", "energy_above_hull_meV_per_atom": 66, "magnetic_order": "none"}, "notes_on_the_results": {"notes": ["The direction of the lowest principal value lies along b.", "The conductivity would be 21% higher without four-phonon scattering, and 4% lower in the relaxation-time approximation.", "Our own correction for the longest sound waves, which phono3py's mesh samples poorly, gives 6% of the conductivity.", "The grains' walls are taken to scatter every phonon. The conductivity in grains includes 0.09 W/(m K) of tunnelling, which was calculated again with the walls' scattering added to the modes' widths. The values by axis within one grain include tunnelling.", "Tunnelling isn't calculated again for the mean values without four-phonon scattering and with one isotope of each element, but is held at 0.09 W/(m K).", "By the fitted force constants, the lowest optical mode at Γ is 51 cm⁻¹, with 85% of its kinetic energy on Cs and 15% on S; and the lowest mode of the waves that double the cell, at the zone-boundary point q = (1, 0, 0) ≡ (0, 1, 0), is 16 cm⁻¹, with 47% of its kinetic energy on Cs, 30% on S and 23% on V. Under 40 cm⁻¹ the fit can be off by tens of cm⁻¹, and can hide a weak instability. A mode can be low because its atoms are heavy, so these shares needn't show which atom is held most loosely.", "A separate calculation of its harmonic spectrum, by frozen waves, found no imaginary mode at its own wavevectors.", "The remaining notes are on the crystal's structure and ground state.", "In r²SCAN+rVV10, a gap as narrow as this crystal's is often half the real one, or less."]}, "run_times": {"this_property": ["Drawing of randomly displaced supercells: 1 s on 4 vCPUs (AMD EPYC).", "r²SCAN+rVV10 single point, 182 runs: from 7 s (32 atoms, 16 k-points) to 50 s (40 atoms, 18 k-points) on 16 vCPUs, summing to 50 min.", "r²SCAN DFPT permittivity and Born charges with their ground state (8 atoms, 162 k-points, further k-points of its own for the field's response): 24 s on 16 vCPUs (AMD EPYC).", "phono3py and FourPhonon, phonon Boltzmann transport with three-phonon scattering and randomly sampled four-phonon processes, after a fit of force constants to given forces (8 atoms, 1,170 three-phonon q-points): 7.0 min on 16 vCPUs (Intel Xeon).", "Together these used 15 vCPU-hours."]}}